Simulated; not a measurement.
{"formula": "SrFeIrP2", "space_group": "I-4m2", "property": "Mössbauer parameters", "of": {"nucleus": "193Ir"}, "method": {"name": "r²SCAN", "program": "dft", "known_error": "These runs use the DFT code's usual PAW data, as the ground state did."}, "notes": ["The hyperfine field rests on the calculated magnetic order, leaves out its orbital and dipolar parts, which can be as large, and isn't given as a value. It has hardly been tested at this nucleus, and may be several times off.", "Spin–orbit coupling is left out, which can move the gradients at and beside Ir. In our tests it moved some heavy elements' by next to nothing, and Bi's in Bi₂Se₃ by over half.", "The gradients are those of the magnetic state, whose order, uneven filling of the orbitals or slight distortion can give a site a gradient or an asymmetry that the structure's symmetry forbids.", "The remaining notes are on the crystal's structure and ground state.", "r²SCAN puts the magnetic metals Cr, Fe and Co too low in energy beside many of their compounds, so one that has been made can seem unstable, most of all where that element is among its competing phases.", "r²SCAN can give a metal moments that are too large, or that the real one lacks, and can choose the wrong order."], "caution": "The crystal's structure or ground state is in some doubt; see the notes after the results.", "values": {"sites": {"Ir": {"isomer_shift_mm_per_s": 0.05, "quadrupole_splitting_mm_per_s": 2.47, "Vzz_1e21_V_per_m2": 16.0, "asymmetry": 0.05, "Vzz_axis": "along c", "contact_hyperfine_field_T": null}}}, "structure": {"cell": {"a": 3.95, "c": 11.642}, "sites": [["Sr", "2a", 0, 0, 0], ["Fe", "2c", 0, 0.5, 0.25], ["Ir", "2d", 0, 0.5, 0.75], ["P", "4e", 0, 0, 0.3527]], "relaxed_in": "r²SCAN", "starting_structure": "a calculated one from the Alexandria database"}, "ground_state": {"method": "r²SCAN", "program": "dft", "energy_above_hull_meV_per_atom": 74, "magnetic_order": "antiferromagnetic"}, "notes_on_the_results": {"notes": ["The parameters are for atoms at rest. Velocities are for the γ ray of 73 keV. The splitting has the sign of eQVzz, for the ground level's tabulated quadrupole moment Q of +751 mb (Stone, IAEA, INDC(NDS)-0833, 2021).", "At Ir the calculation gives a contact hyperfine field of size 6.8 T.", "By Löwdin's projections in the DFT code, Ir's d orbitals hold 8.10 electrons, and dxy + dx²−y² − (dxz + dyz)/2 − dz² is −0.09, with z along the axis of Vzz. These counts move charge from anions to cations, so they compare only between sites with like neighbours, and to about 0.03 electron. A positive imbalance makes Vzz more positive, but uneven p orbitals, which aren't counted, often outweigh it.", "The isomer shift is against Ir metal, from the density at the nucleus by a straight line that is fitted to the measured shifts of 7 sites. So few sites make the known error itself unsure, and five of them are complex ions, which we calculated in salts of our own choice.", "The remaining notes are on the crystal's structure and ground state.", "In its magnetic order, a distortion strains the crystal by up to 0.5%, which is averaged out in the structure that is given."]}, "run_times": {"this_property": ["r²SCAN single point with electric field gradients (10 atoms, 2,200 k-points, spin-polarised): 85 s on 16 vCPUs (Intel Xeon).", "r²SCAN single point with electric field gradients on a coarser k-mesh as a check (10 atoms, 1,024 k-points, spin-polarised): 49 s on 16 vCPUs (Intel Xeon).", "r²SCAN single point (10 atoms, 504 k-points, spin-polarised): 72 s on 16 vCPUs (AMD EPYC).", "Together these used 55 vCPU-minutes."]}}